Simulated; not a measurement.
{"formula": "CaPdUO6", "space_group": "P-31c", "property": "relaxed structure and formation energy", "method": {"name": "r²SCAN", "program": "dft", "known_error": "On compounds of Pa to Cm in our tests, with or without rVV10, it missed over 50 measured formation enthalpies by 0.07 to 0.08 eV per atom and 147 volumes by 2.2% on average. Its competing phases and elements may have used any of our builds. Put on one zero, their energies agreed within 0.13 meV per atom in nine of ten, but about one magnetic run in fifty ended in another state."}, "notes": ["A learned potential took the relaxation's first steps, and DFT finished it. No distortion of lower symmetry was looked for, except any that an order of spins or orbitals brings, so the crystal may be unstable against one.", "The values with spin–orbit coupling rest on a further run, with no atom moved. All the others leave it out. With Pa to Cm we haven't tested the coupling's effect on the formation energy against measurement, and it can differ much between functionals and between programs.", "The hull is built from a list of measured and predicted phases of these elements, in the same method. Most of those were relaxed by a learned potential and then loosely by DFT, which in a few left the potential's cell as it was.", "In our tests the cohesive energies of 22 transition metals missed by 0.4 eV per atom on average, and a compound carries its elements' errors in proportion.", "In our tests the cohesive energies of Th to Cm missed by up to 1 eV per atom.", "Our list of phases has no other structure of this formula, so none was compared.", "Uranium has no stable isotope, so this crystal is radioactive.", "Where empty 5f levels set the gap, that in r²SCAN can be far narrower than a hybrid functional's, and we haven't tested it against measurement.", "With spin–orbit coupling a gap in r²SCAN is usually too narrow, so it needn't be nearer the real one than the gap without."], "structure": {"cell": {"a": 5.335, "c": 10.105}, "sites": [["Ca", "2b", 0, 0, 0], ["Pd", "2c", "1/3", "2/3", 0.25], ["U", "2d", "2/3", "1/3", 0.25], ["O", "12i", 0.0109, 0.361, 0.1406]], "relaxed_in": "r²SCAN", "before_relaxation": {"source": "a calculated one from the Alexandria database", "space_group": "P-31c", "cell": {"a": 5.378, "c": 10.282}, "sites": [["Ca", "2b", 0, 0, 0], ["Pd", "2c", "1/3", "2/3", 0.25], ["U", "2d", "2/3", "1/3", 0.25], ["O", "12i", 0.0073, 0.3594, 0.1405]]}}, "values": {"formation_energy_eV_per_atom": -2.39, "energy_above_hull_meV_per_atom": 79, "cohesive_energy_eV_per_atom": 5.58, "band_gap_eV": 1.79, "gap_is_direct": false, "least_direct_gap_eV": 1.83, "density_g_per_cm3": 6.41, "volume_Å3_per_atom": 13.84, "magnetic_order": "none", "formation_energy_with_spin_orbit_eV_per_atom": -2.423, "band_gap_with_spin_orbit_eV": 1.51, "least_direct_gap_with_spin_orbit_eV": 1.51, "dimensions_of_bonding": 3, "is_polar": false, "nearest_neighbours_Å": {"Pd–O": 2.01, "U–O": 2.08, "Ca–O": 2.37}, "neighbours": {"Ca": "6 O at 2.37 Å [CaO₆ octahedron]", "Pd": "6 O at 2.01 Å [PdO₆ octahedron, angles 84 to 93°]", "U": "6 O at 2.08 Å [UO₆ octahedron, angles 81 to 94°]", "O": "1 Pd at 2.01 Å, 1 U at 2.08 Å and 1 Ca at 2.37 Å"}, "shortest_distances_of_other_pairs_Å": {"Pd–U": 3.08, "Ca–Pd": 3.98, "Ca–U": 3.98}, "lowest_mixture_of_other_formulas": [{"formula": "CaUO4", "space_group": "R-3m", "share_of_atoms": 0.667, "formation_energy_eV_per_atom": -3.479, "structure_is_from": "the Materials Project"}, {"formula": "PdO2", "space_group": "Pnnm", "share_of_atoms": 0.333, "formation_energy_eV_per_atom": -0.449, "structure_is_by_analogy": true}], "energy_above_that_mixture_meV_per_atom": 79}, "notes_on_the_results": {"notes": ["Through its 6 O, Ca shares corners with 6 Pd and 6 U. Through its 6 O, Pd shares edges with 3 U, and corners with 6 Ca. Through its 6 O, U shares edges with 3 Pd, and corners with 6 Ca.", "The formation energy is relative to fcc Ca, fcc Pd (ferromagnetic in r²SCAN, unlike the real metal; the moments lower that metal by about 10 meV per Pd atom), α-U and O₂ molecules.", "No moments survive from a start with parallel spins.", "The band gap is indirect, from Γ to M. The least direct gap lies at Γ."]}, "run_times": {"relaxation_and_ground_state": ["The learned potential PET-OMat, first guess at the structure, which DFT may not use (18 atoms): 6 s on 4 vCPUs (Intel Xeon).", "r²SCAN single point, 3 runs (18 atoms): from 17 s (32 k-points) to 36 s (196 k-points) on 4 vCPUs (Intel Xeon), summing to 84 s.", "r²SCAN relaxation (18 atoms, 48 k-points, 5 steps): 74 s on 4 vCPUs (Intel Xeon).", "r²SCAN single point with band energies, 2 runs (18 atoms, 48 k-points): 28 s (bands at 9 k-points) and 39 s (bands at 36 k-points) on 4 vCPUs (Intel Xeon).", "r²SCAN+SOC single point with band energies, 2 runs (18 atoms, 32 k-points): 10 s (bands at 8 k-points) and 14 s (with a search for the band edges over many further k-points) on 16 vCPUs (Intel Xeon).", "Together these used 22 vCPU-minutes."]}}